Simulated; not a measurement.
{"formula": "Sr3SnN", "space_group": "P-1", "property": "relaxed structure and formation energy", "method": {"name": "r²SCAN+rVV10", "program": "dft"}, "notes": ["A learned potential took the relaxation's first steps, and DFT finished it. No distortion of lower symmetry was looked for, except any that an order of spins or orbitals brings, so the crystal may be unstable against one.", "The values with spin–orbit coupling rest on a further run, with no atom moved. All the others leave it out.", "The hull is built from a list of measured and predicted phases of these elements, in the same method. Most of those were relaxed by a learned potential and then loosely by DFT, which in a few left the potential's cell as it was.", "A label such as Sr1 counts that element's sites, in the structure's order.", "The formation energy is relative to fcc Sr (ferromagnetic in r²SCAN+rVV10, unlike the real metal; the moments lower that metal by about 8 meV per Sr atom), grey Sn and N₂ molecules."], "caution": "Some of these results are doubtful; see the notes after them.", "values": {"formation_energy_eV_per_atom": -0.74, "energy_above_hull_meV_per_atom": 87, "cohesive_energy_eV_per_atom": 3.56, "band_gap_eV": 0.51, "gap_is_direct": false, "least_direct_gap_eV": 0.58, "density_g_per_cm3": 4.42, "volume_Å3_per_atom": 29.74, "magnetic_order": "none", "formation_energy_with_spin_orbit_eV_per_atom": -0.741, "band_gap_with_spin_orbit_eV": 0.5, "least_direct_gap_with_spin_orbit_eV": 0.58, "dimensions_of_bonding": 3, "is_polar": false, "nearest_neighbours_Å": {"Sr–N": 2.44, "Sn–Sn": 2.95}, "neighbours": {"Sr1": "2 N at 2.44 and 2.76 Å (101° apart), 4 Sr at 3.31 to 3.66 Å and 3 Sn (1 at 3.44, 1 at 3.45 and 1 at 3.75 Å)", "Sr2": "1 N at 2.44 Å, 4 Sn at 3.35 to 3.75 Å and 4 Sr at 3.39 to 3.77 Å", "Sr3": "3 N (1 at 2.50, 1 at 2.51 and 1 at 3.45 Å, the nearest two 94° apart), 9 Sr at 3.40 to 3.98 Å and 1 Sn at 3.79 Å [1 more Sn at 4.20 Å]", "Sn": "1 Sn at 2.95 Å and 8 Sr at 3.35 to 3.79 Å [1 more Sr at 4.20 Å]", "N": "6 Sr (5 at 2.44 to 2.76 and 1 at 3.45 Å)"}, "lowest_mixture_of_other_formulas": [{"formula": "Sr7Sn3N2", "space_group": "Pmna", "share_of_atoms": 0.8, "formation_energy_eV_per_atom": -0.853, "structure_is_from": "OQMD"}, {"formula": "Sr2N", "space_group": "R-3m", "share_of_atoms": 0.2, "formation_energy_eV_per_atom": -0.724, "structure_is_from": "the Materials Project"}], "energy_above_that_mixture_meV_per_atom": 87}, "structure": {"cell": {"a": 5.871, "b": 6.95, "c": 7.594, "alpha": 90.5, "beta": 87.55, "gamma": 73.93}, "sites": [["Sr", "2i", 0.1295, 0.4142, 0.3059], ["Sr", "2i", 0.2216, 0.167, 0.8707], ["Sr", "2i", 0.2814, 0.8559, 0.4526], ["Sn", "2i", 0.3301, 0.6714, 0.9211], ["N", "2i", 0.1145, 0.2101, 0.5634]], "relaxed_in": "r²SCAN+rVV10", "before_relaxation": {"source": "a calculated one from the Alexandria database", "space_group": "P-1", "cell": {"a": 6.002, "b": 7.038, "c": 7.626, "alpha": 89.61, "beta": 87.8, "gamma": 74.57}, "sites": [["Sr", "2i", 0.136, 0.4139, 0.3081], ["Sr", "2i", 0.2206, 0.1676, 0.8708], ["Sr", "2i", 0.2739, 0.8626, 0.4539], ["Sn", "2i", 0.3283, 0.6708, 0.9198], ["N", "2i", 0.1059, 0.211, 0.5651]]}}, "notes_on_the_results": {"notes": ["With a gap as narrow as this crystal's, r²SCAN+rVV10 can put the wrong valley lowest, as it does in Ge.", "Through its 2 N, Sr1 shares an edge with 1 Sr, and corners with 8 Sr (Sr–N–Sr 81 to 172°). Through its 1 N, Sr2 shares corners with 5 Sr (Sr–N–Sr 76 to 143°). Through its 3 N, Sr3 shares edges with 2 Sr, and corners with 11 Sr (Sr–N–Sr 76 to 172°). That count leaves out Sn.", "Another structure of this formula, one from OQMD in space group Pm-3m, lies 76 meV per atom below the crystal. That structure has a formation energy of −0.816 eV per atom and 28.5 Å³ per atom, and is listed with 5 atoms in its primitive cell. On its own mesh of k-points, that structure's gap is zero in r²SCAN+rVV10.", "No moments survive from a start with parallel spins.", "The band gap is indirect, from the zone-boundary point k = (0.5, 0.5, 0) to the zone-boundary point k = (0.5, 0, 0). The least direct gap lies at the zone-boundary point k = (0.5, 0, 0). Here k is in the reciprocal axes of the conventional cell.", "At its size, the gap in r²SCAN+rVV10 is typically 20 to 40% too narrow, by our tests, and can be under half the real one."], "on_the_method": {"known_error": "On compounds with a large volume per atom in our tests, it missed measured formation enthalpies by 0.06 eV per atom and volumes by 1.7% on average. Its competing phases and elements may have used any of our builds. Put on one zero, their energies agreed within 0.13 meV per atom in nine of ten, but about one magnetic run in fifty ended in another state."}}, "run_times": {"relaxation_and_ground_state": ["The learned potential PET-MAD, first guess at the structure, which DFT may not use (10 atoms): 7 s on 4 vCPUs (AMD EPYC).", "r²SCAN+rVV10 single point, 2 runs (10 atoms): 11 s (144 k-points) and 15 s (36 k-points, spin-polarised) on 16 vCPUs (Intel Xeon).", "r²SCAN+rVV10 single point (10 atoms, 48 k-points): 20 s on 4 vCPUs (Intel Xeon).", "r²SCAN+rVV10 relaxation (10 atoms, 60 k-points, 7 steps): 16 s on 16 vCPUs (Intel Xeon).", "r²SCAN+rVV10 single point with band energies, 2 runs (10 atoms, 72 k-points): 16 s (bands at 45 k-points) and 24 s (bands at 234 k-points) on 16 vCPUs (Intel Xeon).", "r²SCAN+rVV10+SOC single point with band energies (10 atoms, 48 k-points, bands at 12 k-points): 7 s on 16 vCPUs (AMD EPYC).", "Together these used 26 vCPU-minutes."]}}